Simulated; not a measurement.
{"formula": "K2LiPu3O12", "space_group": "R-3m", "property": "magnetic ground state among collinear orders", "method": {"name": "r²SCAN", "program": "dft", "known_error": "On compounds of Ce, Yb and the actinides in our tests, it told rightly whether a magnet has a net moment or is an antiferromagnet in 29 of 41, and gave moments to 30 of 43 that have no magnetic order."}, "notes": ["The moments are spins alone, and a site's is that within a sphere whose radius is about 0.4 of its atom's shortest bond.", "A label such as O1 counts that element's sites, in the structure's order.", "The values with spin–orbit coupling rest on a further run, with no atom moved and the spins started along c. All the others leave it out. A small change in an actinide's spin doesn't show that the coupling matters little.", "A partly filled 5f shell has several states in r²SCAN, and a calculation can end in one that is up to 0.1 eV per atom above the lowest, with another gap and another ranking of the magnetic orders.", "The moments on plutonium are the spins alone, without the orbital moment, which opposes the spin and is usually as large or larger. The real moments on plutonium, and their order, may be quite different, or they may vanish.", "r²SCAN puts the filled 5f levels of plutonium too high and the empty ones too low, so the real gap may be much wider than r²SCAN's, as it was by 1.5 to 2 eV in our tests of three dioxides.", "With spin–orbit coupling a gap in r²SCAN is usually too narrow, so it needn't be nearer the real one than the gap without."], "caution": "Some of these results are doubtful; see the notes after them.", "structure": {"cell": {"a": 7.804, "c": 16.885}, "sites": [["K", "6c", 0, 0, 0.3727], ["Li", "3a", 0, 0, 0], ["Pu", "9d", 0.5, 0, 0.5], ["O", "18h", 0.1306, 0.8694, 0.195], ["O", "18h", 0.1284, 0.8716, 0.9349]], "relaxed_in": "r²SCAN", "starting_structure": "a calculated one from the Alexandria database"}, "values": {"magnetic_order": "ferrimagnetic", "kind_of_order_is_decided_in_this_method": false, "net_moment_μB_per_formula_unit": 1.0, "magnetisation_T": 0.039, "site_moments_μB": {"Pu": [0.99, -1.0], "O1": [-0.01, -0.08], "O2": [0.04, -0.04]}, "with_spin_orbit": {"sizes_of_spin_moments_μB": {"Pu": 0.95}, "net_spin_moment_μB_per_formula_unit": 0.97}, "without_it_on_the_same_k_points": {"sizes_of_spin_moments_μB": {"Pu": 1.0}, "net_spin_moment_μB_per_formula_unit": 1.0}, "list_of_orders": [{"order": "the ground state's order (spins opposed in 2/3 of the Pu–Pu pairs at 3.90 Å, 2/3 at 6.06 Å and 2/3 at 6.76 Å)", "energy_meV_per_magnetic_atom": -6.5}, {"order": "spins opposed in 2/3 of the Pu–Pu pairs at 3.90 Å, 1/3 at 6.06 Å and 2/3 at 6.76 Å", "energy_meV_per_magnetic_atom": -6.4}, {"order": "spins opposed in 2/3 of the Pu–Pu pairs at 3.90 Å, 1/3 at 6.06 Å and 1/3 at 6.76 Å", "energy_meV_per_magnetic_atom": -6.1}, {"order": "spins opposed in none of the Pu–Pu pairs at 3.90 Å, all at 6.06 Å and none at 6.76 Å", "energy_meV_per_magnetic_atom": -0.3}, {"order": "parallel spins", "energy_meV_per_magnetic_atom": 0}]}, "ground_state": {"method": "r²SCAN", "program": "dft", "energy_above_hull_meV_per_atom": 77}, "notes_on_the_results": {"notes": ["By their coarse meshes of k-points, the list's energies can be several meV off.", "The magnetic order is undecided, since the lowest states are too close to rank with confidence. One of them has opposed spins and no net moment, and the values are for another. Spins are opposed in 2/3 of the Pu–Pu pairs at 3.90 Å.", "This is the lowest state found from six collinear starts. The list's distances and energies, per Pu, are from rougher runs with fewer k-points, on the structure relaxed from parallel spins. With the full k-points, and relaxed only where that promised a gain, this state lies 6.5 meV per Pu below parallel spins. Relaxing this order promised next to no gain, so its structure is the one to which the parallel start relaxed. The list leaves out the state without moments, which lies at +666."]}}